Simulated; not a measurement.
{"formula": "AgInS2", "space_group": "I-42d", "property": "surface energy and band edges", "of": {"face": "(1 1 0)", "termination": "AgInS2, with AgInS2 at 2.08 Å beneath it as cut"}, "method": {"name": "r²SCAN on a slab, with HSE06 for the band edges that are marked so", "program": "dft", "known_error": "In our tests on ten faces, ionisation energies were on average 0.4 eV off in HSE06 and 0.8 in r²SCAN, and up to 1.1 and 1.7 too low (MgO), and seven faces' affinities 0.3 and 0.4 eV off on average, and up to 0.9 and 1.2; the surface energy is untested."}, "notes": ["The cut breaks 4.2 Ag–S (2.56 Å) and 4.2 In–S (2.48 Å) bonds per nm², for the two new faces together.", "The slab is bare and stoichiometric. A learned potential (PET-OMat) chose its cut and starting positions, from which r²SCAN relaxed it, with its middle held. A reconstruction may have been missed.", "The remaining notes are on the crystal's structure and ground state.", "r²SCAN puts Cu's and Ag's filled d levels too high, so such a compound's gap is typically 0.6 to 1.1 eV too narrow, and can close."], "values": {"surface_energy_J_per_m2": 0.45, "ionisation_energy_eV": 5.91, "electron_affinity_eV": 5.09, "ionisation_energy_hse06_eV": 6.37, "electron_affinity_hse06_eV": 4.9, "gap_at_face_eV": 0.82, "tensile_surface_stress_averaged_over_directions_N_per_m": 0.4, "outer_atoms_move_out_from_slab_middle_A": {"S": {"least": -0.03, "greatest": 0.39}, "Ag": -0.57, "In": -0.53}}, "structure": {"cell": {"a": 5.898, "c": 11.327}, "sites": [["Ag", "4a", 0, 0, 0], ["In", "4b", 0, 0, 0.5], ["S", "8d", 0.2619, 0.25, 0.125]], "relaxed_in": "r²SCAN", "starting_structure": "a measured one from the Crystallography Open Database", "slab": {"atoms": 40, "thickness_A": 20.9, "surface_cell": {"a": 7.03, "b": 7.03, "gamma": 107.3}}}, "ground_state": {"method": "r²SCAN", "program": "dft", "energy_above_hull_meV_per_atom": 0, "magnetic_order": "none"}, "run_times": {"this_property": ["The learned potential PET-OMat, first guess at the structure, which DFT may not use (8 atoms): 8 s on 4 vCPUs (Intel Xeon).", "The learned potential PET-OMat, screening and relaxations of candidate slabs, 3 runs (at most 128 atoms): from 27 s (1 face) to 6.4 min (13 faces) on 16 vCPUs, summing to 7.7 min.", "r²SCAN single point, 6 runs (cell with vacuum): from 18 s (24 atoms, 20 k-points) to 3.4 min (72 atoms, 10 k-points) on 16 vCPUs, summing to 7.2 min.", "r²SCAN single point, 7 runs: from 22 s (8 atoms, 144 k-points) to 4.2 min (48 atoms, 3 k-points, cell with vacuum) on 4 vCPUs, summing to 8.7 min.", "r²SCAN relaxation in a fixed cell, 6 runs (cell with vacuum): from 57 s (24 atoms, 16 k-points, 3 steps) to 9.3 min (72 atoms, 8 k-points, 5 steps) on 16 vCPUs (AMD EPYC), summing to 21 min.", "r²SCAN single point with band energies, 3 runs (cell with vacuum): from 87 s (32 atoms, 20 k-points, bands at 29 k-points) to 7.4 min (72 atoms, 10 k-points, bands at 18 k-points) on 16 vCPUs (AMD EPYC), summing to 11 min.", "r²SCAN single point with band energies, 2 runs (8 atoms, bands at 1 k-point): 23 s (75 k-points) and 28 s (5×5×5 k-mesh) on 4 vCPUs (Intel Xeon).", "HSE06 single point, 4 runs: from 20 s (8 atoms, 75 k-points) to 23 min (48 atoms, 3 k-points, cell with vacuum) on 16 vCPUs (AMD EPYC), summing to 32 min.", "Together these used 22 vCPU-hours.", "These runs were for 3 cuts of its faces together."]}}